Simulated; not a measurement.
{"formula": "ZrPdPt4", "space_group": "C2/m", "property": "relaxed structure and formation energy", "method": {"name": "r²SCAN", "program": "our DFT code", "known_error": "On alloys and other crystals with few anions or none in our tests, it missed measured formation enthalpies by 0.05 eV per atom and volumes by 1.5% on average. Its competing phases and elements may have used any of our builds. Put on one zero, their energies agreed within 0.13 meV per atom in nine of ten, but about one magnetic run in fifty ended in another state."}, "notes": ["A learned potential took the relaxation's first steps, and DFT finished it. No distortion of lower symmetry was looked for, except any that an order of spins or orbitals brings, so the crystal may be unstable against one.", "The values with spin–orbit coupling rest on a further run, with no atom moved. All the others leave it out. In our tests on six compounds, our DFT code and VASP differed by 0.01 eV per atom on average in the coupling's effect on the formation energy.", "The hull is built from a list of measured and predicted phases of these elements, in the same method. Most of those were relaxed by a learned potential and then loosely by DFT, which in a few left the potential's cell as it was.", "In our tests the cohesive energies of 22 transition metals missed by 0.4 eV per atom on average, and a compound carries its elements' errors in proportion.", "The states at the Fermi level are averaged over about 0.1 eV.", "A label such as Pt1 counts that element's sites, in the structure's order.", "The formation energy is relative to ω-Zr (lower in r²SCAN than its usual form), fcc Pd (ferromagnetic in r²SCAN, unlike the real metal; the moments lower that metal by about 10 meV per Pd atom) and fcc Pt.", "Our list of phases has no other structure of this formula, so none was compared."], "values": {"formation_energy_eV_per_atom": -0.676, "energy_above_hull_meV_per_atom": 92, "cohesive_energy_eV_per_atom": 6.1, "band_gap_eV": 0.0, "states_at_fermi_level_per_eV_per_atom": 0.56, "unenhanced_sommerfeld_coefficient_mJ_per_K2_per_mol_of_atoms": 1.32, "density_g_per_cm3": 16.92, "volume_Å3_per_atom": 16.0, "magnetic_order": "none", "formation_energy_with_spin_orbit_eV_per_atom": -0.651, "band_gap_with_spin_orbit_eV": 0.0, "states_at_fermi_level_with_spin_orbit_per_eV_per_atom": 0.57, "dimensions_of_bonding": 3, "is_polar": false, "nearest_neighbours_Å": {"Pt–Pt": 2.8, "Zr–Pd": 2.8}, "neighbours": {"Zr": "2 Pd at 2.80 Å and 10 Pt (8 at 2.83 and 2 at 2.87 Å) [cuboctahedron]", "Pd": "2 Zr at 2.80 Å and 10 Pt (4 at 2.82 and 6 at 2.84 Å) [cuboctahedron]", "Pt1": "7 Pt at 2.80 to 2.85 Å, 2 Pd at 2.82 Å and 3 Zr (2 at 2.83 and 1 at 2.87 Å) [cuboctahedron]", "Pt2": "7 Pt (2 at 2.80, 4 at 2.82 and 1 at 2.88 Å), 2 Zr at 2.83 Å and 3 Pd at 2.84 Å [cuboctahedron]"}, "lowest_mixture_of_other_formulas": [{"formula": "ZrPd2Pt5", "space_group": "I4/mmm", "share_of_atoms": 0.667, "formation_energy_eV_per_atom": -0.593, "structure_is_by_analogy": true}, {"formula": "ZrPt3", "space_group": "P6_3/mmc", "share_of_atoms": 0.333, "formation_energy_eV_per_atom": -1.119, "structure_is_from": "the Materials Project"}], "energy_above_that_mixture_meV_per_atom": 92}, "structure": {"cell": {"a": 4.902, "b": 8.563, "c": 4.876, "beta": 110.25}, "sites": [["Zr", "2a", 0, 0, 0], ["Pd", "2d", 0, 0.5, 0.5], ["Pt", "4g", 0, 0.3349, 0], ["Pt", "4h", 0, 0.1682, 0.5]], "relaxed_in": "r²SCAN", "before_relaxation": {"source": "a calculated one from the Alexandria database", "space_group": "C2/m", "cell": {"a": 4.943, "b": 8.628, "c": 4.905, "beta": 110.08}, "sites": [["Zr", "2a", 0, 0, 0], ["Pd", "2d", 0, 0.5, 0.5], ["Pt", "4g", 0, 0.3346, 0], ["Pt", "4h", 0, 0.1683, 0.5]]}}, "notes_on_the_results": {"notes": ["No lower state came from starting with parallel or opposed spins."]}, "run_times": {"relaxation_and_ground_state": ["The learned potential PET-MAD, first guess at the structure, which DFT may not use (6 atoms): 18 s on 4 vCPUs (AMD EPYC).", "Our DFT code, r²SCAN single point, 10 runs (6 atoms): from 5 s (7×7×7 k-mesh, light settings) to 13 s (10×10×10 k-mesh) on 4 vCPUs, summing to 78 s.", "Our DFT code, r²SCAN single point, 4 runs (12 atoms, spin-polarised, light settings): from 8 s (192 k-points) to 10 s (196 k-points) on 16 vCPUs (AMD EPYC), summing to 34 s.", "Our DFT code, r²SCAN relaxation, 2 runs (6 atoms): 7 s (10×10×10 k-mesh, 4 steps) and 12 s (448 k-points, 5 steps) on 16 vCPUs.", "Our DFT code, r²SCAN single point with band energies (6 atoms, 8×8×8 k-mesh, bands at 654 k-points): 12 s on 16 vCPUs (Intel Xeon).", "Our DFT code, r²SCAN single point with density of states (6 atoms, 192 k-points, 1,536-point k-mesh for the density of states): 5 s on 16 vCPUs (AMD EPYC).", "Our DFT code, r²SCAN+SOC single point with density of states (6 atoms, 192 k-points, 1,536-point k-mesh for the density of states): 15 s on 16 vCPUs (AMD EPYC).", "Together these used 29 vCPU-minutes."]}}